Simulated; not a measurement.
{"formula": "Cu2InGaTe4", "space_group": "I-4", "property": "infrared spectrum", "method": {"name": "r²SCAN+rVV10, from the harmonic vibrations at Γ and the Born charges, with the response to a field in r²SCAN", "program": "our DFT code", "known_error": "In our tests of r²SCAN on 200 measured infrared and Raman lines of 41 crystals, half of the frequencies were within 1.6% and nine in ten within 7%, soft ones worst, but no intensity was compared with a measurement."}, "notes": ["By symmetry, the optical modes are 3A, seen in Raman spectra alone; and 6B + 6E, seen in both Raman and infrared spectra.", "Only a few kinds of bond are examined in naming a mode's motion, so it may also stretch others.", "The lines are at their harmonic, transverse frequencies. Stability away from Γ wasn't calculated. Intensities are areas, averaged over directions and for a mole of the formula as it's written. A relative one has the largest as 100, and is null where symmetry forbids the line. Brackets give the direction of the field that is absorbed. Only the main shares of the kinetic energy are given.", "The values leave out spin–orbit coupling.", "The remaining notes are on the crystal's structure and ground state.", "r²SCAN+rVV10 puts Cu's and Ag's filled d levels too high, so such a compound's gap is typically 0.6 to 1.1 eV too narrow, and can close.", "With spin–orbit coupling a gap in r²SCAN+rVV10 is usually too narrow, so it needn't be nearer the real one than the gap without."], "values": {"infrared_active_lines": 12, "strongest_line_cm-1": 199, "its_intensity_km_per_mol": 283, "total_intensity_km_per_mol": 820, "highest_polar_longitudinal_frequency_cm-1": 207, "lines": [{"frequency_cm-1": 53, "symmetry": "E (⊥ c)", "relative_intensity": 0, "raman_active": true, "kinetic_energy": "Te 52%, Cu 23%, In 19%"}, {"frequency_cm-1": 67, "symmetry": "B (∥ c)", "relative_intensity": 4, "raman_active": true, "kinetic_energy": "Te 43%, In 29%, Cu 25%"}, {"frequency_cm-1": 70, "symmetry": "E (⊥ c)", "relative_intensity": 0, "raman_active": true, "kinetic_energy": "Te 53%, Cu 23%"}, {"frequency_cm-1": 77, "symmetry": "B (∥ c)", "relative_intensity": 0, "raman_active": true, "kinetic_energy": "Te 49%, Cu 27%, Ga 18%"}, {"frequency_cm-1": 131, "symmetry": "A", "relative_intensity": null, "raman_active": true, "kinetic_energy": "Te 100%"}, {"frequency_cm-1": 135, "symmetry": "A", "relative_intensity": null, "raman_active": true, "kinetic_energy": "Te 100%"}, {"frequency_cm-1": 143, "symmetry": "E (⊥ c)", "relative_intensity": 3, "raman_active": true, "kinetic_energy": "Cu 79%", "motion": "stretches Cu–Te"}, {"frequency_cm-1": 146, "symmetry": "A", "relative_intensity": null, "raman_active": true, "kinetic_energy": "Te 100%"}, {"frequency_cm-1": 155, "symmetry": "B (∥ c)", "relative_intensity": 2, "raman_active": true, "kinetic_energy": "Cu 68%, Te 16%", "motion": "stretches Cu–Te"}, {"frequency_cm-1": 169, "symmetry": "E (⊥ c)", "relative_intensity": 25, "raman_active": true, "kinetic_energy": "Cu 52%, Te 45%", "motion": "stretches Cu–Te"}, {"frequency_cm-1": 170, "symmetry": "B (∥ c)", "relative_intensity": 53, "raman_active": true, "kinetic_energy": "Te 40%, Cu 38%, In 22%", "motion": "stretches Cu–Te"}, {"frequency_cm-1": 174, "symmetry": "E (⊥ c)", "relative_intensity": 57, "raman_active": true, "kinetic_energy": "Te 50%, In 44%"}, {"frequency_cm-1": 184, "symmetry": "B (∥ c)", "relative_intensity": 12, "raman_active": true, "kinetic_energy": "Te 56%, Cu 25%", "motion": "stretches Cu–Te"}, {"frequency_cm-1": 198, "symmetry": "B (∥ c)", "relative_intensity": 34, "raman_active": true, "kinetic_energy": "Ga 61%, Te 34%", "motion": "stretches Ga–Te"}, {"frequency_cm-1": 199, "symmetry": "E (⊥ c)", "relative_intensity": 100, "raman_active": true, "kinetic_energy": "Ga 67%, Te 31%", "motion": "stretches Ga–Te"}]}, "structure": {"cell": {"a": 6.096, "c": 12.202}, "sites": [["Cu", "2a", 0, 0, 0], ["Cu", "2c", 0, 0.5, 0.25], ["In", "2b", 0, 0, 0.5], ["Ga", "2d", 0, 0.5, 0.75], ["Te", "8g", 0.2273, 0.2377, 0.1299]], "relaxed_in": "r²SCAN+rVV10", "starting_structure": "a calculated one from the Materials Project"}, "ground_state": {"method": "r²SCAN+rVV10", "program": "our DFT code", "energy_above_hull_meV_per_atom": 4, "magnetic_order": "none"}, "repeats": [{"of": "the infrared spectrum", "report": ["Where the record gives no value, any figure that this repeat has for it isn't a value either.", "The force constants were calculated again, by displacements in VASP with r²SCAN+rVV10, on the first calculation's structure, with no atom relaxed again. The highest mode lies at 200 cm⁻¹. The line at 199 cm⁻¹ moves to 200. The strengths weren't repeated, so the choice of the strongest line is the first calculation's. In r²SCAN+rVV10 the least direct gap is only 0.64 eV, and under 1 eV VASP's response needs more k-points than we give it time for.", "A value that rests on strengths which weren't repeated (here the strength of the strongest infrared line; the strength per volume of all the infrared lines; the share of the strongest infrared line in the strength of all) isn't checked by this."], "run_times": {"this_calculation": ["Our DFT code, r²SCAN+rVV10 finite-difference Γ-point phonons with their ground state (8 atoms, 800 k-points): 5.9 min on 16 vCPUs (AMD EPYC)."]}}], "notes_on_the_results": {"notes": ["The Born charges, as means over directions and each element's atoms, are 0.78 for Cu, 2.74 for In, 2.55 for Ga and −1.71 for Te. A line's dipole needn't follow from the mean Born charges, since their principal values run from −2.42 to −1.28 for Te."]}, "run_times": {"this_property": ["Our DFT code, r²SCAN+rVV10 finite-difference Γ-point phonons with their ground state (8 atoms, 200 k-points): 2.4 min on 16 vCPUs (AMD EPYC).", "Our DFT code, r²SCAN DFPT permittivity and Born charges with their ground state (8 atoms, 200 k-points, further k-points of its own for the field's response): 10 s on one H100 GPU.", "Together these used 39 vCPU-minutes and 10 s of an H100."]}}